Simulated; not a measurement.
{"formula": "Sc3RhGa3Si2", "space_group": "P-62m", "property": "electric field gradients and quadrupole couplings", "method": {"name": "r²SCAN", "program": "dft", "known_error": "In our tests on 74 crystals, 83 quadrupole couplings of various elements lay typically 10% from the measured ones, and within 25% four times in five, though small ones can be far off."}, "notes": ["The gradients are for atoms at rest. Vzz is the tensor's principal value of largest size. A coupling is the size of eQVzz/h, for the isotope's tabulated quadrupole moment Q (Stone, IAEA, INDC(NDS)-0833, 2021)."], "caution": "Some of these results are doubtful; see the notes after them.", "structure": {"cell": {"a": 6.57, "c": 4.034}, "sites": [["Sc", "3f", 0.4168, 0, 0], ["Rh", "1a", 0, 0, 0], ["Ga", "3g", 0.7549, 0, 0.5], ["Si", "2d", "1/3", "2/3", 0.5]], "relaxed_in": "r²SCAN", "starting_structure": "a calculated one from the Alexandria database"}, "values": {"sites": {"Sc": {"Vzz_1e21_V_per_m2": 1.35, "asymmetry": 0.03, "isotope": "45Sc", "quadrupole_coupling_size_MHz": 7.2, "highest_NQR_line_MHz": 1.54}, "Rh": {"Vzz_1e21_V_per_m2": 3.92, "asymmetry": 0.0}, "Ga": {"Vzz_1e21_V_per_m2": -7.82, "asymmetry": 0.35, "Vzz_axis": "along c", "isotope": "69Ga", "quadrupole_coupling_size_MHz": 32.3, "highest_NQR_line_MHz": 16.5}, "Si": {"Vzz_1e21_V_per_m2": -3.03, "asymmetry": 0.0}}}, "ground_state": {"method": "r²SCAN", "program": "dft", "energy_above_hull_meV_per_atom": 0, "magnetic_order": "none"}, "notes_on_the_results": {"notes": ["By Löwdin's projections, Ga's p orbital along the axis of Vzz holds 0.99 electrons, and the two across it 0.72 each on average. These counts move charge from anions to cations, so they compare only between sites with like neighbours, and to about 0.03 electron. In our tests such counts followed large changes of a gradient, but not always those of about 10%.", "At Sc, Rh and Si, a coarser mesh of k-points may change the gradient by up to a quarter, or by 0.04 × 10²¹ V/m² where it is small."]}, "run_times": {"this_property": ["r²SCAN single point with electric field gradients (9 atoms, 3,380 k-points): 19 s on 16 vCPUs (AMD EPYC).", "r²SCAN single point with electric field gradients (9 atoms, 1,600 k-points): 38 s on 4 vCPUs (AMD EPYC).", "r²SCAN single point (9 atoms, 768 k-points): 24 s on 4 vCPUs (AMD EPYC).", "Together these used 9.2 vCPU-minutes."]}}